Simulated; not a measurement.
{"formula": "Ca2ZnAl", "space_group": "P4/mmm", "property": "electric field gradients and quadrupole couplings", "method": {"name": "r²SCAN", "program": "dft", "known_error": "In our tests on 74 crystals, 83 quadrupole couplings of various elements lay typically 10% from the measured ones, and within 25% four times in five, though small ones can be far off."}, "notes": ["The gradients are for atoms at rest. Vzz is the tensor's principal value of largest size. A coupling is the size of eQVzz/h, for the isotope's tabulated quadrupole moment Q (Stone, IAEA, INDC(NDS)-0833, 2021)."], "caution": "Some of these results are doubtful; see the notes after them.", "values": {"sites": {"Ca": {"Vzz_1e21_V_per_m2": -0.22, "asymmetry": 0.0, "isotope": "43Ca", "quadrupole_coupling_size_MHz": 0.221, "highest_NQR_line_MHz": 0.047}, "Zn": {"Vzz_1e21_V_per_m2": 1.24, "asymmetry": 0.0, "isotope": "67Zn", "quadrupole_coupling_size_MHz": 3.67, "highest_NQR_line_MHz": 1.1}, "Al": {"Vzz_1e21_V_per_m2": -1.42, "asymmetry": 0.0, "Vzz_axis": "along c", "isotope": "27Al", "quadrupole_coupling_size_MHz": 5.04, "highest_NQR_line_MHz": 1.51}}}, "structure": {"cell": {"a": 3.626, "c": 7.612}, "sites": [["Ca", "2g", 0, 0, 0.2406], ["Zn", "1c", 0.5, 0.5, 0], ["Al", "1d", 0.5, 0.5, 0.5]], "relaxed_in": "r²SCAN", "starting_structure": "a calculated one from the Alexandria database"}, "ground_state": {"method": "r²SCAN", "program": "dft", "energy_above_hull_meV_per_atom": 65, "magnetic_order": "none"}, "notes_on_the_results": {"notes": ["By Löwdin's projections, Al's p orbital along the axis of Vzz holds 0.99 electrons, and the two across it 0.76 each on average. These counts move charge from anions to cations, so they compare only between sites with like neighbours, and to about 0.03 electron. In our tests such counts followed large changes of a gradient, but not always those of about 10%.", "At Ca and Zn, a coarser mesh of k-points may change the gradient by up to a quarter, or by 0.04 × 10²¹ V/m² where it is small.", "The remaining notes are on the crystal's structure and ground state.", "Another structure of this formula, one from Alexandria in space group Amm2, lies 22 meV per atom below the crystal."]}, "run_times": {"this_property": ["r²SCAN single point with electric field gradients (4 atoms, 9,680 k-points): 16 s on 16 vCPUs (Intel Xeon).", "r²SCAN single point with electric field gradients (4 atoms, 4,046 k-points): 10 s on 4 vCPUs (AMD EPYC).", "r²SCAN single point (4 atoms, 1,944 k-points): 22 s on 4 vCPUs (Intel Xeon).", "Together these used 6.4 vCPU-minutes."]}}